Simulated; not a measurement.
{"formula": "VMnRu2", "space_group": "P4/mmm", "property": "magnetocrystalline anisotropy and orbital moments", "method": {"name": "r²SCAN with spin–orbit coupling, in the projected form, by second variation, summed by tetrahedra", "program": "dft", "known_error": "On 20 ferromagnetic metals in our tests, given their measured structures and orders, it had the measured easy direction for 16 and the anisotropy constant within a factor of two for 10, but another order can reverse its sign. r²SCAN has no unique form for spins that can tilt. On 60 random magnets with small cells, in the DFT code but with smearing, older PAW data and coarser k-meshes, the spin–orbit part in its multicollinear form, which we trust less, differed from the projected form's by a median of 21%, and had the other sign for 6. In the projected form, second variation came within 10% of self-consistent runs for 56 of the 58 of those that had both."}, "notes": ["In the calculated order, spins are opposed in half of the Mn–Mn pairs at 3.00 Å and in half at 4.25 Å. The real crystal's pattern can be another.", "The anisotropy is for 0 K, and includes the dipolar energy. We haven't tested the orbital moments against measurements.", "The remaining notes are on the crystal's structure and ground state.", "A non-collinear magnetic order, of which none was calculated, may be lower.", "r²SCAN can give a metal moments that are too large, or that the real one lacks, and can choose the wrong order."], "caution": "The crystal's structure or ground state is in some doubt; see the notes after the results.", "values": {"anisotropy_constant_MJ_per_m3": -1.45, "anisotropy_energy_meV_per_magnetic_atom": -0.49, "easy_plane_at_right_angles_to": "c", "direction_is_clear_of_the_k_point_error": true, "orbital_moments_μB": {"spins along c": {"Mn": 0.016, "Ru": -0.001}, "spins along [110]": {"Mn": 0.023, "Ru": -0.003}}}, "structure": {"cell": {"a": 3.003, "c": 6.016}, "sites": [["V", "1a", 0, 0, 0], ["Mn", "1b", 0, 0, 0.5], ["Ru", "2h", 0.5, 0.5, 0.2376]], "relaxed_in": "r²SCAN", "starting_structure": "a calculated one from the Open Quantum Materials Database"}, "ground_state": {"method": "r²SCAN", "program": "dft", "energy_above_hull_meV_per_atom": 0, "magnetic_order": "antiferromagnetic"}, "notes_on_the_results": {"notes": ["Spin–orbit coupling is added to the collinear state by second variation. In r²SCAN the spin moments within atomic spheres are Mn ±3.77, Ru ±0.12 μB.", "The spins lie in the plane at right angles to c. Along c they cost 0.49 meV per magnetic atom more, so K = −1.45 MJ/m³, to within about 0.07 from the k-points and how they are summed. The order has less symmetry than the crystal, and this is for the domain whose spins are reversed by the shortest step along [1 −1 0] and kept by that along [110].", "In meV per magnetic atom, the energy along [110] less that along c is made of −0.41 from spin–orbit coupling in second variation with smearing, −0.05 from removing the smearing and −0.03 from the dipolar fields between the atoms (without a sample's shape). Half the change in each element's spin–orbit energy is V −0.01, Mn +0.10, Ru −0.51. That splits what two elements cause together equally between them, and would add up to the first part if second order were exact.", "Orbital moments are means over a site's atoms, projected on orthogonalised (Löwdin) atomic orbitals, in second variation, and positive where parallel to the atom's spin.", "The dipolar part is summed over the spin density of the run without spin–orbit coupling. It leaves out each atom's field on itself, taking an atom to be all the points that lie nearest to it.", "In its projected form, r²SCAN sees the spin density only along the direction that is being tested, so a tilt of the spins away from that direction has no exchange field.", "The finest k-mesh has 1,800 points. The directions' energies are summed on it by tetrahedra, which have no smearing but converge more slowly with the k-mesh. The density, the spin and orbital moments and the elements' shares have a Gaussian smearing of 0.1 eV. The PAW data and the cutoff, of 528 eV, are the defaults of the DFT code.", "The remaining notes are on the crystal's structure and ground state.", "In its magnetic order, a distortion shifts atoms by up to 0.01 Å, which is averaged out in the structure that is given."]}, "run_times": {"this_property": ["r²SCAN single point (16 atoms, 225 k-points, spin-polarised): 19 s on 8 vCPUs (Intel Xeon).", "NumPy and SciPy, dipolar sum over the spin density: 4 s on 8 vCPUs (Intel Xeon).", "r²SCAN single point with force-theorem magnetic anisotropy, continued from the converged state (16 atoms, 225 k-points, 1,800-point k-mesh for the non-self-consistent bands, spin-polarised): 4.9 min on 8 vCPUs (Intel Xeon).", "Together these used 42 vCPU-minutes."]}}